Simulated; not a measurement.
{"series": "Ions by the loss of I from BIX2, in the gas", "what_changes": "the ligand X", "about": "These values are gathered from the members' own records, and the series may have further members that aren't given here. A pair of members is compared in the methods that have both. The methods disagree on it if two put it in opposite orders, each by more than any stated margin, and it's otherwise too close to tell if one is within that margin. Signs are counted likewise. A percentage is null where the mean size is within the margin. Agreement between methods doesn't show that they're right.", "quantities": [{"quantity": "the threshold at 0 K of dissociative attachment, with the electron on what is lost, in eV", "methods_and_checks": ["A threshold is the least energy that an electron has to bring for the parts at rest, with no barrier or resonance calculated, and a negative one means that the step gives out energy. Single points in PySCF, in a triple-zeta basis with diffuse functions (quadruple zeta for CCSD(T)), on ωB97X-D3(BJ) structures, with a shared spin–orbit shift and, unless the value is vertical, zero-point energy. A member may never have been made. Each ion has the lowest form that any start reached. Other isomers weren't searched for, and may lie lower. Thresholds of attachment aren't checked against measurements."], "members": [{"member": "e⁻ + BH2I → BH2 + I⁻ (X = H)", "ωB97M-V": 0.75, "PBE0-D3(BJ)": 0.75, "r²SCAN-D4": 0.63, "B2GP-PLYP-D3(BJ)": 0.71, "CCSD(T)": 0.71}, {"member": "e⁻ + BMe2I → BMe2 + I⁻ (X = Me)", "ωB97M-V": 0.76, "PBE0-D3(BJ)": 0.72, "r²SCAN-D4": 0.58, "B2GP-PLYP-D3(BJ)": 0.74, "CCSD(T)": 0.72}, {"member": "e⁻ + BF2I → BF2 + I⁻ (X = F)", "ωB97M-V": 0.6, "PBE0-D3(BJ)": 0.54, "r²SCAN-D4": 0.43, "B2GP-PLYP-D3(BJ)": 0.54, "CCSD(T)": 0.54}, {"member": "e⁻ + BCl2I → BCl2 + I⁻ (X = Cl)", "ωB97M-V": 0.49, "PBE0-D3(BJ)": 0.44, "r²SCAN-D4": 0.29, "B2GP-PLYP-D3(BJ)": 0.47, "CCSD(T)": 0.42}, {"member": "e⁻ + BBr2I → BBr2 + I⁻ (X = Br)", "ωB97M-V": 0.46, "PBE0-D3(BJ)": 0.41, "r²SCAN-D4": 0.25, "B2GP-PLYP-D3(BJ)": 0.46, "CCSD(T)": 0.39}], "agreement": {"margin": 0.05, "all methods": {"on_each_member's_sign": {"agree": 5, "disagree": 0}, "on_each_pair's_order": {"agree": 8, "disagree": 0, "too_close_to_tell": 2}}, "PBE0-D3(BJ) against ωB97M-V": {"on_each_member's_sign": {"agree": 5, "disagree": 0}, "on_each_pair's_order": {"agree": 8, "disagree": 0, "too_close_to_tell": 2}, "mean_difference": -0.04, "mean_absolute_difference_as_percent_of_the_mean_size": 6.5, "mean_absolute_difference_in_changes_between_members_as_percent_of_their_mean_size": 15.1}, "r²SCAN-D4 against ωB97M-V": {"on_each_member's_sign": {"agree": 5, "disagree": 0}, "on_each_pair's_order": {"agree": 8, "disagree": 0, "too_close_to_tell": 2}, "mean_difference": -0.176, "mean_absolute_difference_as_percent_of_the_mean_size": 28.8, "mean_absolute_difference_in_changes_between_members_as_percent_of_their_mean_size": 24.4}, "B2GP-PLYP-D3(BJ) against ωB97M-V": {"on_each_member's_sign": {"agree": 5, "disagree": 0}, "on_each_pair's_order": {"agree": 8, "disagree": 0, "too_close_to_tell": 2}, "mean_difference": -0.028, "mean_absolute_difference_as_percent_of_the_mean_size": 4.6, "mean_absolute_difference_in_changes_between_members_as_percent_of_their_mean_size": 16.3}, "CCSD(T) against ωB97M-V": {"on_each_member's_sign": {"agree": 5, "disagree": 0}, "on_each_pair's_order": {"agree": 8, "disagree": 0, "too_close_to_tell": 2}, "mean_difference": -0.056, "mean_absolute_difference_as_percent_of_the_mean_size": 9.2, "mean_absolute_difference_in_changes_between_members_as_percent_of_their_mean_size": 10.5}}}, {"quantity": "the threshold at 0 K of dissociative ionisation, in eV", "methods_and_checks": ["A threshold is the least energy that an electron has to bring for the parts at rest, with no barrier or resonance calculated, and a negative one means that the step gives out energy. Single points in PySCF, in a triple-zeta basis with diffuse functions (quadruple zeta for CCSD(T)), on ωB97X-D3(BJ) structures, with a shared spin–orbit shift and, unless the value is vertical, zero-point energy. A member may never have been made. Each ion has the lowest form that any start reached. Other isomers weren't searched for, and may lie lower. The check that follows covers only the members that are marked as within it. On 16 measured thresholds of dissociative ionisation (of halomethanes, three hydrides and three carbonyls), ωB97M-V is off by a mean of 0.25 eV (2.1%), which passes the limit of 3% that was set beforehand, as do its trends."], "members": [{"member": "e⁻ + BH2I → BH2⁺ + I + 2 e⁻ (X = H)", "ωB97M-V": 11.83, "PBE0-D3(BJ)": 12.15, "r²SCAN-D4": 12.18, "B2GP-PLYP-D3(BJ)": 11.83, "CCSD(T)": 11.87}, {"member": "e⁻ + BMe2I → BMe2⁺ + I + 2 e⁻ (X = Me)", "ωB97M-V": 9.55, "PBE0-D3(BJ)": 9.76, "r²SCAN-D4": 9.7, "B2GP-PLYP-D3(BJ)": 9.65, "CCSD(T)": 9.72}, {"member": "e⁻ + BCl2I → BCl2⁺ + I + 2 e⁻ (X = Cl)", "ωB97M-V": 10.61, "PBE0-D3(BJ)": 10.85, "r²SCAN-D4": 10.77, "B2GP-PLYP-D3(BJ)": 10.69, "CCSD(T)": 10.7}, {"member": "e⁻ + BBr2I → BBr2⁺ + I + 2 e⁻ (X = Br)", "ωB97M-V": 10.4, "PBE0-D3(BJ)": 10.6, "r²SCAN-D4": 10.51, "B2GP-PLYP-D3(BJ)": 10.44, "CCSD(T)": 10.45}], "agreement": {"margin": 0.05, "all methods": {"on_each_member's_sign": {"agree": 4, "disagree": 0}, "on_each_pair's_order": {"agree": 6, "disagree": 0}}, "PBE0-D3(BJ) against ωB97M-V": {"on_each_member's_sign": {"agree": 4, "disagree": 0}, "on_each_pair's_order": {"agree": 6, "disagree": 0}, "mean_difference": 0.242, "mean_absolute_difference_as_percent_of_the_mean_size": 2.3, "mean_absolute_difference_in_changes_between_members_as_percent_of_their_mean_size": 5.5}, "r²SCAN-D4 against ωB97M-V": {"on_each_member's_sign": {"agree": 4, "disagree": 0}, "on_each_pair's_order": {"agree": 6, "disagree": 0}, "mean_difference": 0.192, "mean_absolute_difference_as_percent_of_the_mean_size": 1.8, "mean_absolute_difference_in_changes_between_members_as_percent_of_their_mean_size": 10.4}, "B2GP-PLYP-D3(BJ) against ωB97M-V": {"on_each_member's_sign": {"agree": 4, "disagree": 0}, "on_each_pair's_order": {"agree": 6, "disagree": 0}, "mean_difference": 0.055, "mean_absolute_difference_as_percent_of_the_mean_size": 0.5, "mean_absolute_difference_in_changes_between_members_as_percent_of_their_mean_size": 4.8}, "CCSD(T) against ωB97M-V": {"on_each_member's_sign": {"agree": 4, "disagree": 0}, "on_each_pair's_order": {"agree": 6, "disagree": 0}, "mean_difference": 0.0875, "mean_absolute_difference_as_percent_of_the_mean_size": 0.8, "mean_absolute_difference_in_changes_between_members_as_percent_of_their_mean_size": 6.1}}}, {"quantity": "the threshold at 0 K of dissociative attachment, with the electron on what remains, in eV", "methods_and_checks": ["A threshold is the least energy that an electron has to bring for the parts at rest, with no barrier or resonance calculated, and a negative one means that the step gives out energy. Single points in PySCF, in a triple-zeta basis with diffuse functions (quadruple zeta for CCSD(T)), on ωB97X-D3(BJ) structures, with a shared spin–orbit shift and, unless the value is vertical, zero-point energy. A member may never have been made. Each ion has the lowest form that any start reached. Other isomers weren't searched for, and may lie lower. Thresholds of attachment aren't checked against measurements."], "members": [{"member": "e⁻ + BH2I → BH2⁻ + I (X = H)", "note": "The singlet of BH2⁻ lies too close to its triplet to be sure of its spin.", "ωB97M-V": 3.4, "PBE0-D3(BJ)": 3.32, "r²SCAN-D4": 3.15, "B2GP-PLYP-D3(BJ)": 3.48, "CCSD(T)": 3.39}, {"member": "e⁻ + BMe2I → BMe2⁻ + I (X = Me)", "ωB97M-V": 3.63, "PBE0-D3(BJ)": 3.8, "r²SCAN-D4": 3.74, "B2GP-PLYP-D3(BJ)": 3.7, "CCSD(T)": 3.49}, {"member": "e⁻ + BCl2I → BCl2⁻ + I (X = Cl)", "ωB97M-V": 1.98, "PBE0-D3(BJ)": 2.24, "r²SCAN-D4": 2.2, "B2GP-PLYP-D3(BJ)": 2.16, "CCSD(T)": 1.93}, {"member": "e⁻ + BBr2I → BBr2⁻ + I (X = Br)", "ωB97M-V": 1.69, "PBE0-D3(BJ)": 1.93, "r²SCAN-D4": 1.87, "B2GP-PLYP-D3(BJ)": 1.88, "CCSD(T)": 1.62}], "agreement": {"margin": 0.05, "all methods": {"on_each_member's_sign": {"agree": 4, "disagree": 0}, "on_each_pair's_order": {"agree": 6, "disagree": 0}}, "PBE0-D3(BJ) against ωB97M-V": {"on_each_member's_sign": {"agree": 4, "disagree": 0}, "on_each_pair's_order": {"agree": 6, "disagree": 0}, "mean_difference": 0.148, "mean_absolute_difference_as_percent_of_the_mean_size": 7.0, "mean_absolute_difference_in_changes_between_members_as_percent_of_their_mean_size": 15.1}, "r²SCAN-D4 against ωB97M-V": {"on_each_member's_sign": {"agree": 4, "disagree": 0}, "on_each_pair's_order": {"agree": 6, "disagree": 0}, "mean_difference": 0.065, "mean_absolute_difference_as_percent_of_the_mean_size": 7.1, "mean_absolute_difference_in_changes_between_members_as_percent_of_their_mean_size": 20.4}, "B2GP-PLYP-D3(BJ) against ωB97M-V": {"on_each_member's_sign": {"agree": 4, "disagree": 0}, "on_each_pair's_order": {"agree": 6, "disagree": 0}, "mean_difference": 0.13, "mean_absolute_difference_as_percent_of_the_mean_size": 4.9, "mean_absolute_difference_in_changes_between_members_as_percent_of_their_mean_size": 6.4}, "CCSD(T) against ωB97M-V": {"on_each_member's_sign": {"agree": 4, "disagree": 0}, "on_each_pair's_order": {"agree": 6, "disagree": 0}, "mean_difference": -0.0675, "mean_absolute_difference_as_percent_of_the_mean_size": 2.5, "mean_absolute_difference_in_changes_between_members_as_percent_of_their_mean_size": 5.7}}}]}